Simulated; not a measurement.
{"formula": "Fe2Ni8Sn", "space_group": "C2/m", "property": "electric field gradients and quadrupole couplings", "method": {"name": "r²SCAN", "program": "our DFT code", "known_error": "In our tests on 74 crystals, none a known magnet or with a U, 83 quadrupole couplings lay typically 10% from the measured ones, but small ones can be far off, and in four salts with nearly degenerate d orbitals Fe's Mössbauer splittings were mostly 1.6 to 3 times too large."}, "notes": ["The gradients are for atoms at rest. Vzz is the tensor's principal value of largest size. A coupling is the size of eQVzz/h, for the isotope's tabulated quadrupole moment Q (Stone, IAEA, INDC(NDS)-0833, 2021). A site's number counts its element's sites in the structure's order.", "Spin–orbit coupling is left out, which can move the gradients at and beside Sn. In our tests it moved some heavy elements' by next to nothing, and Bi's in Bi₂Se₃ by over half.", "The gradient at Ni1, Ni2, Ni3 and Ni4 is less sure than the known error says. In our repeats of gradients over 0.3 × 10²¹ V/m² that passed our other checks, our DFT code's and VASP's sizes differed by over a quarter at 17 of 48 sites of Ni and 12 of 44 of Ir, against 4% of all others.", "The gradients are those of the magnetic state, whose order, uneven filling of the orbitals or slight distortion can give a site a gradient or an asymmetry that the structure's symmetry forbids. Where it makes a site's atoms differ, the largest is given. An NQR line leaves out the hyperfine field of that order, which would split it.", "The remaining notes are on the crystal's structure and ground state.", "r²SCAN puts the magnetic metals Cr, Fe and Co too low in energy beside many of their compounds, so one that has been made can seem unstable, most of all where that element is among its competing phases.", "r²SCAN can give a metal moments that are too large, or that the real one lacks, and can choose the wrong order."], "caution": "Some of these results are doubtful; see the notes after them.", "values": {"sites": {"Fe": {"Vzz_1e21_V_per_m2": -0.52, "asymmetry": 0.73}, "Ni1": {"Vzz_1e21_V_per_m2": -1.39, "asymmetry": 0.29, "Vzz_axis": "at 88° to its shortest bond (to Ni)", "isotope": "61Ni", "quadrupole_coupling_size_MHz": 5.43, "highest_NQR_line_MHz": 2.75}, "Ni2": {"Vzz_1e21_V_per_m2": -1.26, "asymmetry": 0.21, "Vzz_axis": "at 56° to its shortest bond (to Ni)", "isotope": "61Ni", "quadrupole_coupling_size_MHz": 4.94, "highest_NQR_line_MHz": 2.49}, "Ni3": {"Vzz_1e21_V_per_m2": -1.74, "asymmetry": 0.5, "Vzz_axis": "along a (towards a neighbouring Ni)", "isotope": "61Ni", "quadrupole_coupling_size_MHz": 6.8, "highest_NQR_line_MHz": 3.54}, "Ni4": {"Vzz_1e21_V_per_m2": -1.44, "asymmetry": 0.32, "Vzz_axis": "at 59° to its shortest bond (to Ni)", "isotope": "61Ni", "quadrupole_coupling_size_MHz": 5.64, "highest_NQR_line_MHz": 2.87}, "Sn": {"Vzz_1e21_V_per_m2": -2.81, "asymmetry": 0.55}}}, "structure": {"cell": {"a": 12.897, "b": 3.6, "c": 5.697, "beta": 105.81}, "sites": [["Fe", "4i", 0.2742, 0, 0.352], ["Ni", "4i", 0.0951, 0, 0.4669], ["Ni", "4i", 0.1852, 0, 0.9104], ["Ni", "4i", 0.3547, 0, 0.801], ["Ni", "4i", 0.4522, 0, 0.2857], ["Sn", "2a", 0, 0, 0]], "relaxed_in": "r²SCAN", "starting_structure": "a calculated one from the Alexandria database"}, "ground_state": {"method": "r²SCAN", "program": "our DFT code", "energy_above_hull_meV_per_atom": 78, "magnetic_order": "ferromagnetic"}, "notes_on_the_results": {"notes": ["By Löwdin's projections, Ni1's d orbitals hold 8.83 electrons, and dxy + dx²−y² − (dxz + dyz)/2 − dz² is −0.07, with z along the axis of Vzz; Ni3's d orbitals hold 8.88 electrons, and dxy + dx²−y² − (dxz + dyz)/2 − dz² is −0.05, with z along the axis of Vzz; Ni4's d orbitals hold 8.88 electrons, and dxy + dx²−y² − (dxz + dyz)/2 − dz² is −0.02, with z along the axis of Vzz. These counts move charge from anions to cations, so they compare only between sites with like neighbours, and to about 0.03 electron. A positive imbalance makes Vzz more positive, but uneven p orbitals, which aren't counted, often outweigh it.", "At Fe and Sn, a coarser mesh of k-points may change the gradient by up to a quarter, or by 0.04 × 10²¹ V/m² where it is small."]}, "run_times": {"this_property": ["Our DFT code, r²SCAN single point with electric field gradients, 2 runs (11 atoms, spin-polarised): 90 s (800 k-points) and 3.0 min (1,440 k-points) on 16 vCPUs.", "Our DFT code, r²SCAN single point (11 atoms, 768 k-points, spin-polarised): 91 s on 16 vCPUs (AMD EPYC).", "Together these used 96 vCPU-minutes."]}}